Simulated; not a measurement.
{"formula": "SrBiRhO6", "space_group": "P-31c", "property": "magnetocrystalline anisotropy and orbital moments", "method": {"name": "r²SCAN with spin–orbit coupling, by second variation with a local stand-in for r²SCAN's exchange–correlation kernel in the spins' response", "program": "dft", "known_error": "On 20 ferromagnetic metals in our tests, given their measured structures and orders, it had the measured easy direction for 15 and the anisotropy constant within a factor of two for 10, but another order can reverse its sign."}, "notes": ["These values belong to the calculated collinear order, which may well not be the real one, and another order would have others.", "The finest k-mesh has 1,152 points, with 150 empty bands and a smearing of 0.1 eV.", "The remaining notes are on the crystal's structure and ground state.", "Without a U, r²SCAN can turn an insulating oxide or halide with moments into a metal.", "The magnetic orders were compared without spin–orbit coupling, which is strong on Rh, and can change which is lowest.", "r²SCAN can give a metal moments that are too large, or that the real one lacks, and can choose the wrong order."], "caution": "The crystal's structure or ground state is in some doubt; see the notes after the results.", "structure": {"cell": {"a": 5.396, "c": 10.642}, "sites": [["Sr", "2b", 0, 0, 0], ["Bi", "2c", "1/3", "2/3", 0.25], ["Rh", "2d", "2/3", "1/3", 0.25], ["O", "12i", 0.0254, 0.3832, 0.6458]], "relaxed_in": "r²SCAN", "starting_structure": "a calculated one from the Alexandria database"}, "values": {"anisotropy_constant_MJ_per_m3": null}, "ground_state": {"method": "r²SCAN", "program": "dft", "energy_above_hull_meV_per_atom": 79, "magnetic_order": "antiferromagnetic", "kind_of_order_is_decided_in_this_method": false}, "notes_on_the_results": {"notes": ["None of the figures below is given as a value, since it is an oxide or a halide that comes out as a metal, which is often false and then spoils the anisotropy.", "Spin–orbit coupling is added to the collinear state by second variation. In r²SCAN the spin moments within atomic spheres are Rh ±0.88, O ±0.13 μB.", "The easiest direction comes out as [0 1 −0.08]. Spins along [210] cost 0.90 meV per magnetic atom more, and along [0 0.31 1], the hardest, 2.51. The barrier between the first two is K = 1.07 MJ/m³, to within about 0.12 from the k-points and their smearing. The order has less symmetry than the crystal, and these directions are for one of its domains.", "Orbital moments within atomic spheres, in second variation, with the spins along [0 1 −0.08] and then along [210], and positive where parallel to the atom's spin: Rh 0.078 and 0.068; O 0.005 and 0.004 μB.", "In the calculated order, spins are parallel out to 5.40 Å, and opposed in all of the Rh–Rh pairs at 6.17 Å and in all at 8.19 Å. The real crystal's pattern can be another.", "The remaining notes are on the crystal's structure and ground state.", "The magnetic order is undecided, since the lowest states are too close to rank with confidence.", "A distortion to a lower symmetry strains the crystal by up to 0.2%, which is averaged out in the structure that is given."]}, "run_times": {"this_property": ["r²SCAN single point with force-theorem magnetic anisotropy, stopped by an error, 2 runs (18 atoms, 144 k-points, spin-polarised): 2.1 min and 8.4 min (1,152-point k-mesh for the non-self-consistent bands) on 16 vCPUs (AMD EPYC).", "r²SCAN single point with force-theorem magnetic anisotropy (18 atoms, 144 k-points, spin-polarised): 3.6 min on 16 vCPUs (AMD EPYC).", "r²SCAN single point with force-theorem magnetic anisotropy (18 atoms, 144 k-points, 1,152-point k-mesh for the non-self-consistent bands, spin-polarised): 6.6 min on 32 vCPUs (AMD EPYC).", "pymatgen, Ewald sums of magnetic dipoles: 1 s on 4 vCPUs (AMD EPYC).", "Together these used 7.3 vCPU-hours."]}}